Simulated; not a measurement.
{"formula": "K2Mn(SO4)2·2H2O", "space_group": "P-1", "property": "magnetic ordering temperature, exchange couplings and magnons", "method": {"name": "r²SCAN+U (U = 1.7 eV on Mn) fit to collinear orders' energies, with a classical Monte Carlo", "program": "The DFT code and UppASD 6.0.2", "known_error": "On oxides and fluorides with a U it was mostly too low, and came within a quarter of the measured ordering temperature for 7 of 9 in our first test but only 1 of 11 in a second, where it gave 0.1 to 2 times the measured one, and it was far too high for a ferromagnetic iodide."}, "notes": ["These values belong to the calculated collinear order, which may well not be the real one, and another order would have others.", "The couplings are from the energies of collinear orders, with the relaxed crystal held. 16 runs were made, in cells of up to 76 atoms. The k-meshes have 12 to 24 points.", "The model leaves out anisotropy, which can hold a collinear order against a small gain.", "The Curie–Weiss temperature is much rougher than an ordering temperature, and can have the wrong sign where couplings compete.", "A coupling's neighbours are the number of such pairs that an atom of its first site has, on average.", "With the same couplings, quantum spins S would have mean-field and Curie–Weiss temperatures (S + 1)/S times as large as these classical ones.", "With a U the couplings and magnons may still be too strong. Classical spins order too low, which can hide that in the temperature.", "The remaining notes are on the crystal's structure and ground state.", "In our tests on oxides of divalent Mn or Ni, the gap in r²SCAN with a U was mostly too narrow, by up to 1.8 eV.", "r²SCAN+U can choose the wrong magnetic order, or give one to a crystal that really has none."], "caution": "Some of these results are doubtful; see the notes after them.", "structure": {"cell": {"a": 6.543, "b": 7.312, "c": 10.693, "alpha": 72.76, "beta": 74.07, "gamma": 69.93}, "sites": [["K", "2i", 0.2102, 0.249, 0.0994], ["K", "2i", 0.2635, 0.733, 0.43], ["Mn", "2i", 0.2465, 0.0321, 0.7496], ["H", "2i", 0.1616, 0.4315, 0.7173], ["H", "2i", 0.2638, 0.6563, 0.8612], ["H", "2i", 0.3694, 0.6769, 0.7082], ["H", "2i", 0.3659, 0.3355, 0.7923], ["S", "2i", 0.2559, 0.7748, 0.075], ["S", "2i", 0.2679, 0.2274, 0.4138], ["O", "2i", 0.0746, 0.3693, 0.36], ["O", "2i", 0.1113, 0.8752, 0.1846], ["O", "2i", 0.142, 0.6585, 0.0417], ["O", "2i", 0.1903, 0.1068, 0.5468], ["O", "2i", 0.235, 0.7271, 0.7721], ["O", "2i", 0.2931, 0.3187, 0.729], ["O", "2i", 0.3087, 0.9327, 0.9558], ["O", "2i", 0.3929, 0.087, 0.323], ["O", "2i", 0.4165, 0.3324, 0.4255], ["O", "2i", 0.4646, 0.6446, 0.1184]], "relaxed_in": "r²SCAN+U (U = 1.7 eV on Mn)", "starting_structure": "a measured one from the Crystallography Open Database"}, "values": {"neel_temperature_K": null, "mean_field_temperature_K": null, "curie_weiss_temperature_K": -8.6, "model_keeps_the_order": false, "magnon_bandwidth_meV": null, "mean_spins_with_what_they_induce_μB": {"Mn": 5.0}, "chief_couplings": [{"pair": "Mn–Mn", "distance_Å": 5.42, "neighbours": 1, "spins": "opposed", "J_meV": -1.01}, {"pair": "Mn–Mn", "distance_Å": 5.52, "neighbours": 1, "spins": "opposed", "J_meV": -1.09}, {"pair": "Mn–Mn", "distance_Å": 7.15, "neighbours": 1, "spins": "opposed", "J_meV": -0.01}, {"pair": "Mn–Mn", "distance_Å": 7.31, "neighbours": 2, "spins": "parallel", "J_meV": -0.06}]}, "ground_state": {"method": "r²SCAN+U", "program": "dft", "energy_above_hull_meV_per_atom": 0, "magnetic_order": "antiferromagnetic"}, "notes_on_the_results": {"notes": ["They are fitted to E = −Σ J e·e over pairs of unit vectors, so a positive J favours parallel spins. There are 7 couplings, out to 7.6 Å, which take in those of longer bonds. Of the couplings, 3 are too small to tell from none, and taken as none. The fit misses the energies by 0.01 meV per spin, where those energies span 2.2 meV per spin. One of the orders lies 0.11 meV per spin below the calculated order.", "All of one atom's couplings add up to: Mn +1.98 meV. In such a sum each counts as positive where it favours this order. In the model, parallel spins lie 2.1 meV per spin above this order, with the structure held.", "Cooled in UppASD, the model ends in another collinear order, 0.12 meV per spin below this order. That gain is 10.9% of the cooled state's energy. In that state the Mn–Mn pairs at 7.31 Å that are parallel in this order have a mean cosine of −1.00.", "In a classical Monte Carlo (UppASD) the cooled state orders at 2.3 K, against 8.6 K in mean field. Since that state isn't the collinear order that was calculated, neither of its temperatures is given as a value. In one direction its order has next to no stiffness, since its layers or chains are hardly coupled or since couplings cancel, and a lone layer or chain of such spins never quite orders. So the Monte Carlo's figure is only an estimate: the temperature at which the order spreads across the finite sample that was simulated, or across one of its layers. Whether and where the real crystal orders would depend on its anisotropy and on quantum fluctuations, which are left out."]}, "run_times": {"this_property": ["r²SCAN+U single point, 16 runs (spin-polarised): from 14 s to 44 s (both of those: 76 atoms, 12 k-points) on 16 vCPUs (AMD EPYC), summing to 6.0 min.", "UppASD, classical Heisenberg Monte Carlo temperature scan with the model's ground state (2 spins and 5 couplings per cell, supercells of some thousands of spins): 27 s on 16 vCPUs (AMD EPYC).", "Together these used 1.7 vCPU-hours."]}}